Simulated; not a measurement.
{"formula": "SrMgPt2Ga4", "space_group": "Amm2", "property": "orbital make-up of the electronic states", "method": {"name": "r²SCAN, with Löwdin's projections of the states", "program": "our DFT code", "known_error": "In our tests on 61 crystals, our DFT code and VASP agreed within 0.05 eV on a centre and 1 point on a share nine times in ten, but another choice of orbitals often changes a share by 10 to 60% of itself, and typically moves a centre by 0.1 eV, or by 0.3 for an early metal's d and 0.7 for a metal's p."}, "notes": ["Our DFT code projects the states on free atoms' orbitals, made orthogonal by Löwdin's method, and our own script averages over energy, so counts and shares are approximate.", "A shell's centre is the mean energy of the middle 80% of its filled states, over all its element's atoms, and its marks are the means around their 10% and 90% points. Its count includes its share of the bonds, so a formally empty shell has one too.", "Energies are from the Fermi level, and states are counted down to −12 eV, or −17 for Ga 4s and Ga 4p. A shell may have gaps between its marks, so its centre is a mean and needn't be a level. Weight in a distant band can pull a mark far out, and the centre too.", "Densities of states are of both spins, and are converged to about 5%, except beside narrow peaks and in dips. Those at the Fermi level are averaged over about 0.1 eV, so beside a steep edge they take in its tail.", "The rest of the states lies in shells that aren't named, such as most elements' outer s, or in no orbital, as between the atoms. Most metals' empty p shells aren't projected on, so their neighbours' counts and shares take in part of that weight.", "The empty d shell of Sr is projected on for the shares, and not for the counts.", "The d shell of Sr is wide enough to take in part of the neighbours' states, so its weight at the Fermi level can be too high.", "These states are calculated without spin–orbit coupling, which would split Pt 5d."], "structure": {"cell": {"a": 7.181, "b": 4.238, "c": 9.92}, "sites": [["Sr", "2a", 0, 0, 0], ["Mg", "2b", 0.5, 0, 0.1425], ["Pt", "2a", 0, 0, 0.2842], ["Pt", "2b", 0.5, 0, 0.8618], ["Ga", "4c", 0.2098, 0, 0.7109], ["Ga", "4c", 0.3118, 0, 0.4237]], "relaxed_in": "r²SCAN", "starting_structure": "a calculated one from the Open Quantum Materials Database"}, "values": {"filled_shells": {"Pt 5d": {"electrons_per_atom": 9.1, "centre_eV": -3.75, "lower_mark_eV": -5.3, "upper_mark_eV": -2.2}, "Ga 4s": {"electrons_per_atom": 1.3, "centre_eV": -6.42, "lower_mark_eV": -9.2, "upper_mark_eV": -1.7}, "Ga 4p": {"electrons_per_atom": 2.3, "centre_eV": -3.26, "lower_mark_eV": -7.4, "upper_mark_eV": -0.6}}, "states_at_the_fermi_level_per_eV_per_atom": 0.31, "mean_states_per_eV_per_atom_in_ranges_from_the_fermi_level": {"−1.5 to 0 eV": 0.4, "−0.3 to 0 eV": 0.32, "0 to 0.3 eV": 0.31, "0 to 1.5 eV": 0.29}, "shares_at_the_fermi_level_percent": {"Ga 4p": 56, "Pt 5d": 14, "Sr 4d": 12, "Ga 4s": 8, "the rest": 10}, "states_at_the_fermi_level_per_eV_per_atom_of_its_element": {"Sr 4d": 0.28, "Pt 5d": 0.17, "Ga 4s": 0.048, "Ga 4p": 0.34}}, "ground_state": {"method": "r²SCAN", "program": "our DFT code", "energy_above_hull_meV_per_atom": 104, "magnetic_order": "none"}, "notes_on_the_results": {"notes": ["Within 1.5 eV of the Fermi level the density of states, per eV and atom and averaged over about 0.1 eV, is highest (0.50) at −0.95 eV. Within 1.5 eV of the Fermi level it is lowest (0.24) at +1.25 eV."]}, "run_times": {"this_property": ["Our DFT code, r²SCAN single point with density of states, 2 runs (8 atoms, 405 k-points, 2,601-point k-mesh for the density of states): 42 to 47 s each on 16 vCPUs.", "Of these, the runs added for the analysis of the shells (methods run: r²SCAN) used 11 vCPU-minutes.", "Of these, the runs added for the analysis of the Fermi level (methods run: r²SCAN) used 13 vCPU-minutes.", "A calculation may also rest on runs that weren't added for it."]}}